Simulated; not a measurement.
{"formula": "PbH4Se", "space_group": "Cmcm", "property": "electric field gradients and quadrupole couplings", "method": {"name": "r²SCAN+rVV10", "program": "dft", "known_error": "In our tests on 74 crystals, 83 quadrupole couplings of various elements lay typically 10% from the measured ones, and within 25% four times in five, though small ones can be far off."}, "notes": ["The gradients are for atoms at rest. Vzz is the tensor's principal value of largest size. A coupling is the size of eQVzz/h, for the isotope's tabulated quadrupole moment Q (Stone, IAEA, INDC(NDS)-0833, 2021). A site's number counts its element's sites in the structure's order.", "Spin–orbit coupling is left out, which can move the gradients at and beside Pb. In our tests it moved some heavy elements' by next to nothing, and Bi's in Bi₂Se₃ by over half.", "We haven't compared a gradient at Pb with measurement, so the known error doesn't cover it.", "Our tests had no ²H.", "The remaining notes are on the crystal's structure and ground state.", "The gap in r²SCAN+rVV10 is typically 20 to 30% too narrow, by our tests.", "With spin–orbit coupling a gap in r²SCAN+rVV10 is usually too narrow, so it needn't be nearer the real one than the gap without."], "values": {"sites": {"Pb": {"Vzz_1e21_V_per_m2": 22.1, "asymmetry": 0.59}, "H1": {"Vzz_1e21_V_per_m2": 3.15, "asymmetry": 0.01, "Vzz_axis": "towards a neighbouring H", "isotope": "2H", "quadrupole_coupling_size_MHz": 0.217, "highest_NQR_line_MHz": 0.164}, "H2": {"Vzz_1e21_V_per_m2": 3.22, "asymmetry": 0.0, "Vzz_axis": "towards a neighbouring H", "isotope": "2H", "quadrupole_coupling_size_MHz": 0.223, "highest_NQR_line_MHz": 0.167}, "Se": {"Vzz_1e21_V_per_m2": 5.8, "asymmetry": 0.14}}}, "structure": {"cell": {"a": 6.153, "b": 15.952, "c": 4.177}, "sites": [["Pb", "4c", 0, 0.1833, 0.25], ["H", "8g", 0.204, 0.426, 0.25], ["H", "8g", 0.2132, 0.9602, 0.25], ["Se", "4c", 0, 0.6991, 0.25]], "relaxed_in": "r²SCAN+rVV10", "starting_structure": "a calculated one from the Alexandria database"}, "ground_state": {"method": "r²SCAN+rVV10", "program": "dft", "energy_above_hull_meV_per_atom": 65, "magnetic_order": "none"}, "run_times": {"this_property": ["r²SCAN+rVV10 single point with electric field gradients (12 atoms, 192 k-points): 23 s on 4 vCPUs (Intel Xeon)."]}}